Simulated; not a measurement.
{"formula": "Mg2FeRhAs2", "space_group": "Ibam", "property": "relaxed structure and formation energy", "method": {"name": "r²SCAN", "program": "dft", "known_error": "On magnetic metals in our tests, it missed measured formation enthalpies by 0.08 eV per atom and volumes by 2% on average. Its competing phases and elements may have used any of our builds. Put on one zero, their energies agreed within 0.13 meV per atom in nine of ten, but about one magnetic run in fifty ended in another state."}, "notes": ["A learned potential took the relaxation's first steps, and DFT finished it. No distortion of lower symmetry was looked for, except any that an order of spins or orbitals brings, so the crystal may be unstable against one.", "The hull is built from a list of measured and predicted phases of these elements, in the same method. Most of those were relaxed by a learned potential and then loosely by DFT, which in a few left the potential's cell as it was.", "In our tests the cohesive energies of 22 transition metals missed by 0.4 eV per atom on average, and a compound carries its elements' errors in proportion.", "The states at the Fermi level are averaged over about 0.1 eV.", "Our list of phases has no other structure of this formula, so none was compared.", "r²SCAN puts the magnetic metals Cr, Fe and Co too low in energy beside many of their compounds, so one that has been made can seem unstable, most of all where that element is among its competing phases. In our tests, the formation energies of CoSb, Co₂P, Zr₂Co, HfCo₂, FeGe, FeSi and Cr₃Si lay about 0.1 to 0.2 eV per atom above measured ones, but those of Pt's alloys with Cr or Fe (CrPt₃, FePt, FePt₃ and Fe₃Pt) lay about as far below.", "r²SCAN can give a metal moments that are too large, or that the real one lacks, and can choose the wrong order."], "caution": "Some of these results are doubtful; see the notes after them.", "values": {"formation_energy_eV_per_atom": -0.484, "energy_above_hull_meV_per_atom": 130, "cohesive_energy_eV_per_atom": 3.7, "band_gap_eV": 0.0, "states_at_fermi_level_per_eV_per_atom": 0.27, "unenhanced_sommerfeld_coefficient_mJ_per_K2_per_mol_of_atoms": 0.64, "density_g_per_cm3": 5.95, "volume_Å3_per_atom": 16.62, "magnetic_order": "antiferromagnetic", "kind_of_order_is_decided_in_this_method": false, "net_moment_μB_per_formula_unit": 0.0, "dimensions_of_bonding": 3, "is_polar": false, "nearest_neighbours_Å": {"Fe–As": 2.46, "Rh–As": 2.59, "Mg–As": 2.69}, "neighbours": {"Mg": "5 As at 2.69 to 2.94 Å, 2 Rh at 2.75 Å and 2 Fe at 2.85 Å [1 more As at 3.46 Å]", "Fe": "4 As at 2.46 Å, 2 Fe at 2.81 Å, 4 Mg at 2.85 Å and 2 Rh at 2.89 Å [FeAs₄ tetrahedron, angles 104 to 114°]", "Rh": "4 As at 2.59 Å, 4 Mg at 2.75 Å, 2 Rh at 2.81 Å and 2 Fe at 2.89 Å [RhAs₄ tetrahedron, angles 106 to 114°]", "As": "2 Fe at 2.46 Å, 2 Rh at 2.59 Å and 5 Mg at 2.69 to 2.94 Å"}, "shortest_distances_of_other_pairs_Å": {"Mg–Mg": 3.61}, "lowest_mixture_of_other_formulas": [{"formula": "Mg3As2", "space_group": "Ia-3", "share_of_atoms": 0.417, "formation_energy_eV_per_atom": -0.794, "structure_is_from": "the Materials Project"}, {"formula": "Mg4Rh7As6", "space_group": "Im-3m", "share_of_atoms": 0.354, "formation_energy_eV_per_atom": -0.699, "structure_is_from": "the Materials Project"}, {"formula": "Fe", "share_of_atoms": 0.167}, {"formula": "RhAs2", "space_group": "P2_1/c", "share_of_atoms": 0.062, "formation_energy_eV_per_atom": -0.568, "structure_is_from": "the Materials Project"}], "energy_above_that_mixture_meV_per_atom": 130}, "structure": {"cell": {"a": 5.786, "b": 12.274, "c": 5.615}, "sites": [["Mg", "8j", 0.2332, 0.3421, 0], ["Fe", "4a", 0, 0, 0.25], ["Rh", "4b", 0.5, 0, 0.25], ["As", "8j", 0.2311, 0.1234, 0]], "relaxed_in": "r²SCAN", "before_relaxation": {"source": "a calculated one from the Alexandria database", "space_group": "Ibam", "cell": {"a": 5.704, "b": 12.17, "c": 5.687}, "sites": [["Mg", "8j", 0.2358, 0.3422, 0], ["Fe", "4a", 0, 0, 0.25], ["Rh", "4b", 0.5, 0, 0.25], ["As", "8j", 0.2208, 0.1188, 0]]}}, "notes_on_the_results": {"notes": ["Through its 5 As, Mg shares edges with 8 Mg, 2 Fe and 2 Rh, and corners with 4 Mg (Mg–As–Mg 161 to 163°), 6 Fe and 6 Rh. Through its 4 As, Fe shares edges with 4 Mg, 2 Fe and 2 Rh, and corners with 12 Mg and 4 Rh. Through its 4 As, Rh shares edges with 4 Mg, 2 Fe and 2 Rh, and corners with 12 Mg and 4 Fe.", "The formation energy is relative to hcp Mg, ferromagnetic bcc Fe, fcc Rh and black As (not its usual form).", "The magnetic order is undecided, since the lowest states are too close to rank with confidence.", "It has no gap, as the valence and conduction bands overlap, by at least 0.32 eV."]}, "run_times": {"relaxation_and_ground_state": ["The learned potential PET-OMat, first guess at the structure, which DFT may not use (12 atoms): 9 s on 4 vCPUs (AMD EPYC).", "r²SCAN single point, 2 runs (12 atoms): 16 s (48 k-points, spin-polarised) and 17 s (245 k-points, light settings) on 4 vCPUs (Intel Xeon).", "r²SCAN single point, 13 runs (spin-polarised): from 12 s (12 atoms, 245 k-points, light settings) to 2.0 min (48 atoms, 96 k-points, light settings) on 16 vCPUs, summing to 8.0 min.", "r²SCAN relaxation, 5 runs: from 10 s (12 atoms, 200 k-points, 6 steps) to 3.5 min (24 atoms, 98 k-points, spin-polarised, 8 steps) on 16 vCPUs (Intel Xeon), summing to 5.9 min.", "r²SCAN single point with band energies, 3 runs (24 atoms, 216 k-points, spin-polarised): from 43 s (bands at 17 k-points) to 95 s (bands at 107 k-points) on 16 vCPUs (Intel Xeon), summing to 3.1 min.", "Together these used 4.6 vCPU-hours."]}}